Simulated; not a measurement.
{"formula": "Ba3Pd4Sb4", "space_group": "C2/m", "property": "band gap", "method": {"name": "HSE06, without phonons or spin–orbit coupling, but for the values that name the coupling", "program": "dft", "known_error": "In our tests HSE06 closed several narrow gaps, of up to 0.3 eV, and an optical one of 0.75 eV. A zero can also be false where the real crystal has a lower symmetry."}, "structure": {"cell": {"a": 26.788, "b": 4.687, "c": 4.813, "beta": 99.66}, "sites": [["Ba", "2a", 0, 0, 0], ["Ba", "4i", 0.3489, 0, 0.8584], ["Pd", "4i", 0.1012, 0, 0.5903], ["Pd", "4i", 0.2489, 0, 0.2101], ["Sb", "4i", 0.2017, 0, 0.6744], ["Sb", "4i", 0.445, 0, 0.4485]], "relaxed_in": "r²SCAN+rVV10", "starting_structure": "a calculated one from the Alexandria database"}, "values": {"band_gap_eV": 0.0, "band_gap_with_spin_orbit_eV": 0.0}, "ground_state": {"method": "r²SCAN+rVV10", "program": "dft", "energy_above_hull_meV_per_atom": 0, "band_gap_eV": 0.0, "band_gap_with_spin_orbit_eV": 0.0, "magnetic_order": "none"}, "notes_on_the_results": {"notes": ["When HSE06 is made self-consistent with spin–orbit coupling, there is still no gap."]}, "run_times": {"this_property": ["HSE06 single point with band energies (11 atoms, 49 k-points, bands at 10 k-points): 21 s on 16 vCPUs (AMD EPYC).", "r²SCAN+SOC single point with band energies (11 atoms, 100 k-points, with a search for the band edges over many further k-points): 28 s on 16 vCPUs (AMD EPYC).", "HSE06+SOC single point with band energies (11 atoms, 49 k-points, bands at 5 k-points): 3.2 min on 32 vCPUs (AMD EPYC).", "r²SCAN single point (11 atoms, 35 k-points): 10 s on 4 vCPUs (AMD EPYC).", "r²SCAN single point (11 atoms, 288 k-points): 15 s on 16 vCPUs (AMD EPYC).", "r²SCAN single point with band energies (11 atoms, 144 k-points, bands at 222 k-points): 27 s on 16 vCPUs (AMD EPYC).", "Together these used 2.1 vCPU-hours."]}}